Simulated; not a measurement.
{"formula": "MgSc2HfO6", "space_group": "R3", "property": "Pockels effect", "method": {"name": "r²SCAN perturbation theory for χ⁽²⁾, the Raman tensors, the Born charges and the vibrations at Γ, in a clamped cell at 0 K and at low optical frequency", "program": "The DFT code, with our own scripts for combining those by Veithen, Gonze and Ghosez's formula", "known_error": "In our tests on ten bulk crystals with gaps over 1.5 eV in r²SCAN, a main entry was typically 16% from the measured one and 0.6 to 1.3 times it, but three or four times off against films of AlN and GaN, and other entries were rougher."}, "notes": ["r is in Voigt's notation, with x along a and z along c. Symmetry gives the entries that aren't listed, and all change sign in the inverted crystal.", "Each largest value is over all polarisations of the light and directions of the field. The field's sense, which isn't given, is the one that makes r positive, and its parts' signs follow that.", "A field E changes the refractive index n by −n³rE/2.", "The values leave out spin–orbit coupling.", "The remaining notes are on the crystal's structure and ground state.", "The gap in r²SCAN is typically 20 to 30% too narrow, by our tests."], "structure": {"cell": {"a": 5.311, "c": 14.216}, "sites": [["Mg", "3a", 0, 0, 0], ["Sc", "3a", 0, 0, 0.2129], ["Sc", "3a", 0, 0, 0.7102], ["Hf", "3a", 0, 0, 0.5005], ["O", "9b", 0.0061, 0.3057, 0.1057], ["O", "9b", 0.0371, 0.6669, 0.2709]], "relaxed_in": "r²SCAN", "starting_structure": "a calculated one from the Alexandria database"}, "values": {"largest_r_pm_per_V": 2.86, "largest_n3r_pm_per_V": 24.0, "largest_n3r_over_the_permittivity_along_the_field_pm_per_V": 1.45, "of_the_largest_r": {"light_polarised": "at θ = 73° from z and φ = −10° from x", "field": "at θ = 70° from z and φ = −18° from x", "electrons_part_pm_per_V": 0.65, "ions_part_pm_per_V": 2.21, "clamped_permittivity_along_the_field": 16.6, "vibrations_that_give_most": [{"frequency_cm-1": 326, "part_pm_per_V": 0.74, "kinetic_energy": "64% on O and 30% on Sc"}, {"frequency_cm-1": 300, "part_pm_per_V": 0.49, "kinetic_energy": "51% on Sc, 30% on O and 16% on Mg"}, {"frequency_cm-1": 422, "part_pm_per_V": 0.47, "kinetic_energy": "84% on O and 15% on Sc"}]}, "r_pm_per_V": {"r33": 2.22, "r11": -1.76, "r22": -1.4, "r13": -1.25, "r51": -1.14, "r41": -0.16}, "electrons_parts_pm_per_V": {"r33": 0.78, "r11": -0.36, "r22": -0.32, "r13": -0.3, "r51": -0.32, "r41": 0.0}, "ions_parts_pm_per_V": {"r33": 1.44, "r11": -1.4, "r22": -1.08, "r13": -0.95, "r51": -0.82, "r41": -0.16}, "refractive_indices_for_light_polarised": {"across c": 2.037, "along c": 1.974}}, "ground_state": {"method": "r²SCAN", "program": "dft", "energy_above_hull_meV_per_atom": 49, "magnetic_order": "none"}, "notes_on_the_results": {"notes": ["The electrons' response keeps r²SCAN's own gap, which is about 5.2 eV on its k-mesh, though a mesh can miss the band edges. The cell is clamped, as above its acoustic resonances, so the part that a piezoelectric strain adds is left out.", "The product n³r is largest for about the same light and field as r.", "The ratio of n³r to the clamped permittivity along the field is largest for about the same light and field as r."]}, "run_times": {"this_property": ["r²SCAN DFPT Raman tensors and χ⁽²⁾ with their ground state (10 atoms, 3×3×3 k-mesh, 4×4×4 k-mesh for the density and further k-points of its own for the field's response): 58 s on 16 vCPUs (Intel Xeon).", "r²SCAN DFPT Γ-point phonons, permittivity and Born charges with their ground state (10 atoms, 98 k-points, further k-points of its own for the field's response): 21 s on 16 vCPUs (Intel Xeon).", "Together these used 21 vCPU-minutes."]}}